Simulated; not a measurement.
{"formula": "CaMg2F6", "space_group": "C2/m", "property": "lattice thermal conductivity", "of": {"temperature_K": 600}, "method": {"name": "the phonons' Boltzmann equation with three-phonon, four-phonon and isotope scattering, and wave-like tunnelling between branches, on forces from r²SCAN", "program": "The DFT code, phono3py 4.13 and FourPhonon 1.3, with our own scripts for the force constants", "known_error": "In our test of r²SCAN near 300 K on 7 crystals with such strongly damped phonons, it was typically a factor of 1.4 from the measured value, and mostly too low."}, "notes": ["The crystal is taken as perfectly ordered, and any mixing of its elements on one kind of site, as in a solid solution, would usually lower the conductivity, and greatly if their masses differ widely.", "The conductivity is a mean over directions, for the perfect lattice as it is at 0 K, whether or not that survives to this temperature.", "The force constants were fitted to the forces in 158 randomly displaced supercells, with Born charges found by perturbation theory with r²SCAN.", "The strongest bonds set the cubic forces' share, which says little of a loosely held atom.", "The carriers' medians are weighted by the heat that each mode carries, and that of the free path needn't be the product of the other two. These medians follow whichever modes still carry the heat, so more scattering can raise them.", "Branches are counted from the lowest at each wavevector.", "The phonons' mesh has 1,050 wavevectors, and a listed mode's share of the heat is that of all its equivalent wavevectors together. The modes nearest Γ also stand for the longer waves that the mesh misses, so their shares, and those of the lowest frequencies, depend on the mesh. The four-phonon rates are sampled at random, so the lifetime and share of a mode that is scattered mostly that way can be far off.", "Tunnelling between branches is in the conductivity, and is left out of the shares of the heat and of the medians.", "An element's sites are numbered in the order in which the structure lists them.", "Wavevectors q are in the reciprocal axes of the conventional cell.", "The remaining notes are on the crystal's structure and ground state.", "The gap of a halide in r²SCAN is typically 25 to 35% too narrow, by our tests."], "caution": "Some of these results are doubtful; see the notes after them.", "values": {"conductivity_W_per_m_K": 2.8, "conductivity_by_axis_W_per_m_K": {"a": 2.4, "b": 3.5, "c": 2.4}, "principal_conductivities_W_per_m_K": [2.3, 2.7, 3.5], "isotopically_pure_conductivity_W_per_m_K": 2.8, "conductivity_in_100_nm_grains_W_per_m_K": 2.5, "conductivity_by_axis_within_one_100_nm_grain_W_per_m_K": {"a": 2.1, "b": 3.1, "c": 2.1}, "frequency_below_which_heat_is_carried_in_100_nm_grains_cm-1": {"50%": 93, "90%": 355}, "percent_of_heat_by_the_lowest_three_branches_in_100_nm_grains": 60, "lattice_thermal_diffusivity_mm2_per_s": 0.93, "isochoric_heat_capacity_MJ_per_m3_K": 3.02, "heat_carriers": {"median_free_path_nm": 5.5, "median_speed_km_per_s": 3.0, "median_lifetime_ps": 1.6, "percent_of_heat_capacity_that_carries_half_the_heat": 1.3}, "frequency_below_which_heat_is_carried_cm-1": {"50%": 78, "90%": 333}, "percent_of_heat_by_frequency_cm-1": {"0 to 50": 33, "50 to 100": 27, "100 to 150": 10, "150 to 200": 8, "200 to 250": 6, "250 to 300": 3, "300 to 350": 3, "350 to 400": 3, "400 to 450": 2, "over 450": 4}, "percent_of_heat_by_branch": {"1": 24, "2": 24, "3": 17, "4": 3, "5": 2, "6": 2, "7 to 27": 27}, "modes_that_carry_the_most_heat": [{"branch": 2, "at": "q = (1/5, 0, −1/7)", "equivalent_wavevectors": 2, "frequency_cm-1": 28, "speed_km_per_s": 4.3, "lifetime_ps": 25, "percent_of_heat": 3.0}, {"branch": 1, "at": "q = (0, 1/15, 0)", "equivalent_wavevectors": 2, "frequency_cm-1": 15, "speed_km_per_s": 2.6, "lifetime_ps": 70, "percent_of_heat": 2.4}, {"branch": 1, "at": "q = (1/5, 0, −1/7)", "equivalent_wavevectors": 2, "frequency_cm-1": 19, "speed_km_per_s": 2.5, "lifetime_ps": 57, "percent_of_heat": 2.3}, {"branch": 2, "at": "q = (1/5, 0, 0)", "equivalent_wavevectors": 2, "frequency_cm-1": 25, "speed_km_per_s": 3.5, "lifetime_ps": 20, "percent_of_heat": 1.6}, {"branch": 3, "at": "q = (0, 1/15, 0)", "equivalent_wavevectors": 2, "frequency_cm-1": 44, "speed_km_per_s": 7.4, "lifetime_ps": 5.9, "percent_of_heat": 1.6}, {"branch": 2, "at": "q = (0, 1/15, 0)", "equivalent_wavevectors": 2, "frequency_cm-1": 22, "speed_km_per_s": 3.8, "lifetime_ps": 22, "percent_of_heat": 1.6}, {"branch": 3, "at": "q = (1/5, 1/15, −1/7)", "equivalent_wavevectors": 4, "frequency_cm-1": 56, "speed_km_per_s": 5.3, "lifetime_ps": 5.0, "percent_of_heat": 1.4}, {"branch": 1, "at": "q = (1/5, 1/15, −1/7)", "equivalent_wavevectors": 4, "frequency_cm-1": 34, "speed_km_per_s": 3.7, "lifetime_ps": 9.8, "percent_of_heat": 1.4}], "heat_capacity_weighted_anharmonic_linewidth_percent_of_frequency": 8.0, "cubic_forces_at_classical_thermal_displacements_percent_of_harmonic": 26, "four_phonon_percent_of_heat_carrying_phonons_scattering": 22, "tunnelling_percent_of_conductivity": 29}, "structure": {"cell": {"a": 9.929, "b": 3.816, "c": 7.023, "beta": 118.04}, "sites": [["Ca", "2a", 0, 0, 0], ["Mg", "4i", 0.1732, 0, 0.5976], ["F", "4i", 0.0158, 0, 0.69], ["F", "4i", 0.2926, 0, 0.4208], ["F", "4i", 0.3482, 0, 0.8833]], "relaxed_in": "r²SCAN", "starting_structure": "a calculated one from the Alexandria database"}, "ground_state": {"method": "r²SCAN", "program": "dft", "energy_above_hull_meV_per_atom": 41, "magnetic_order": "none"}, "notes_on_the_results": {"notes": ["The direction of the lowest principal value lies 30° from c.", "The conductivity would be 24% higher without four-phonon scattering, and unchanged in the relaxation-time approximation.", "Our own correction for the longest sound waves, which phono3py's mesh samples poorly, gives 9% of the conductivity.", "The grains' walls are taken to scatter every phonon. The conductivity in grains includes 0.81 W/(m K) of tunnelling, which was calculated again with the walls' scattering added to the modes' widths. The values by axis within one grain include tunnelling.", "Tunnelling isn't calculated again for the mean values without four-phonon scattering and with one isotope of each element, but is held at 0.81 W/(m K).", "By the fitted force constants, the lowest optical mode at Γ is 114 cm⁻¹, with 59% of its kinetic energy on F (29% on F2 and 25% on F3) and 36% on Ca; and the lowest mode of the waves that double the cell, at q = (1/2, 1/2, 0), is 39 cm⁻¹, with 66% of its kinetic energy on F (36% on F2 and 15% on F3) and 32% on Ca. Under 40 cm⁻¹ the fit can be off by tens of cm⁻¹, and can hide a weak instability. A mode can be low because its atoms are heavy, so these shares needn't show which atom is held most loosely.", "At 600 K its phonons are strongly damped. Heat then also shifts their frequencies, which is left out, and can change the value by a third or more.", "A separate calculation of its harmonic spectrum, by frozen waves, found no imaginary mode at its own wavevectors."]}, "run_times": {"this_property": ["Drawing of randomly displaced supercells: 2 s on 4 vCPUs (AMD EPYC).", "r²SCAN single point, 159 runs: from 4 s (27 atoms, 12 k-points) to 37 s (45 atoms, 2×2×2 k-mesh) on 4 vCPUs, summing to 30 min.", "r²SCAN single point, 3 runs (45 atoms, 12 k-points): 6 to 13 s each on 16 vCPUs, summing to 29 s.", "r²SCAN DFPT permittivity and Born charges with their ground state (9 atoms, 100 k-points, further k-points of its own for the field's response): 13 s on 4 vCPUs (AMD EPYC).", "phono3py and FourPhonon, phonon Boltzmann transport with three-phonon scattering and randomly sampled four-phonon processes, after a fit of force constants to given forces (9 atoms, 1,050 three-phonon q-points): 6.4 min on 16 vCPUs (AMD EPYC).", "Together these used 3.9 vCPU-hours."]}}